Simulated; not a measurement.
{"formula": "Ca2SnN", "space_group": "P2_1/m", "property": "Mössbauer parameters", "of": {"nucleus": "119Sn"}, "method": {"name": "r²SCAN", "program": "dft", "known_error": "In our tests its isomer shifts missed 27 measured ones by 0.12 mm/s on average, and its splittings were typically a quarter off, and too large for tin(II)."}, "notes": ["The parameters are for atoms at rest. Velocities are for the γ ray of 23.87 keV. The splitting has the sign of eQVzz, for the excited level's tabulated quadrupole moment Q of −132 mb (Stone, IAEA, INDC(NDS)-0833, 2021).", "The hyperfine field rests on the calculated magnetic order, leaves out its orbital and dipolar parts, and isn't given as a value. At Sb in Pd₂MnSb it was 15% too large (Phys. Rev. C 13, OSTI 7362589).", "The isomer shift is against CaSnO₃ or SnO₂, from the density at the nucleus by a straight line that is fitted to the measured shifts of 27 sites. How well it ranks similar crystals hasn't been tested.", "Spin–orbit coupling is left out, which can move the gradients at and beside Sn. In our tests it moved some heavy elements' by next to nothing, and Bi's in Bi₂Se₃ by over half.", "The gradients are those of the magnetic state, whose order, uneven filling of the orbitals or slight distortion can give a site a gradient or an asymmetry that the structure's symmetry forbids.", "The remaining notes are on the crystal's structure and ground state.", "r²SCAN can give a metal moments that are too large, or that the real one lacks, and can choose the wrong order."], "caution": "The crystal's structure or ground state is in some doubt; see the notes after the results.", "values": {"sites": {"Sn": {"isomer_shift_mm_per_s": 2.49, "quadrupole_splitting_mm_per_s": 2.02, "Vzz_1e21_V_per_m2": -23.2, "asymmetry": 0.56, "Vzz_axis": "at 82° to its shortest bond (to Sn)", "contact_hyperfine_field_T": null}}}, "structure": {"cell": {"a": 6.179, "b": 3.59, "c": 8.534, "beta": 104.68}, "sites": [["Ca", "2e", 0.0266, 0.25, 0.3448], ["Ca", "2e", 0.4643, 0.25, 0.6456], ["Sn", "2e", 0.3044, 0.25, 0.0083], ["N", "2e", 0.755, 0.25, 0.5061]], "relaxed_in": "r²SCAN", "starting_structure": "a calculated one from the Alexandria database"}, "ground_state": {"method": "r²SCAN", "program": "dft", "energy_above_hull_meV_per_atom": 65, "magnetic_order": "ferromagnetic", "kind_of_order_is_decided_in_this_method": false}, "notes_on_the_results": {"notes": ["At Sn the calculation gives a contact hyperfine field of −11.1 T, counted as positive along the crystal's net spin moment.", "By Löwdin's projections, Sn's valence shell holds 1.60 s and 2.71 p electrons, of which the p orbital along the axis of Vzz holds 1.15 electrons, and the two across it 0.78 each on average. These counts move charge from anions to cations, so they compare only between sites with like neighbours, and to about 0.03 electron. In our tests such counts followed large changes of a gradient, but not always those of about 10%. In a few test crystals an s electron was worth about +3.6 mm/s of shift, and a p electron −0.4.", "The remaining notes are on the crystal's structure and ground state.", "Another structure of this formula, one from Alexandria in space group Cmcm, lies 51 meV per atom below the crystal.", "The magnetic order is undecided, since a rougher run with opposed spins, which are slight within the atomic spheres, ended near or below parallel spins and wasn't followed up."]}, "run_times": {"this_property": ["r²SCAN single point with electric field gradients, 2 runs (8 atoms, spin-polarised): 77 s (1,056 k-points) and 3.4 min (2,080 k-points) on 16 vCPUs.", "r²SCAN single point (8 atoms, 490 k-points, spin-polarised): 26 s on 16 vCPUs (AMD EPYC).", "Together these used 82 vCPU-minutes."]}}